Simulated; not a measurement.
{"material": "amorphous SiO₂/largely crystalline HfO₂ with an oxide layer of 75% Ta and 25% Cs", "family": "dipole layers between amorphous silica and largely crystalline hafnia", "design": {"dopant": "Ta", "codopant": "Cs", "share": 25}, "added_cations_1e14_per_cm2": {"Cs": 1.81, "Ta": 5.44}, "method": "Learned potentials made this structure. NEP89 quenched the two films, and PET-MAD relaxed them, and then, with every mass set to 25 u, melted the middle of the stack at 5000 K, held it at 3200 K for 4.5 ps, cooled it to 1400 K in 9 ps and then to 100 K, and relaxed it. r²SCAN at 500 eV (PAW, Γ point, dipole correction) then relaxed it for up to 12 steps, towards 0.12 eV/Å. Atoms tagged 0 stayed where the potentials put them, and those tagged 2 moved as one body. The undoped stacks' and crystalline oxides' values were calculated beforehand in the DFT code, with the same PAW files. A threshold shift is the vacuum step of a blank, which is the same stack with a layer of HfO₂, less this stack's.", "check_against_measurements": "This method missed its check: for six elements, differences between mean shifts were 0.32 V off, where 0.25 was allowed and predicting no change gives 0.44. That supports a large change's direction, and not its size. The other quantities are unchecked. No measured shift was compared for Cs.", "limits": "There is no silicon channel, gate metal or fixed charge, and the layer was put at the interface by hand. The potentials have no explicit long-range electrostatics. PET-MAD's energies favour large dipoles more than r²SCAN's do, so it probably exaggerates differences between layers. The slab's free faces can set its gap. The melt's height is fixed by an assumed volume for each oxide, which the added thickness mostly repeats.", "note": "This is one small glass. Its step scatters from glass to glass by 0.6 to 1.2 V, depending on the layer, so only the mean of many is a prediction. A state's shares are as the DFT code divides it among the atoms, and another division would give other shares.", "zero_of_the_shifts": "The blank only adds HfO₂ to HfO₂, which should shift nothing, yet its vacuum step lies 0.26 ± 0.05 V from that of the stack with no layer, for an unknown cause. So the zero of these shifts is unsure by about that much, and those from the blank were mostly more negative than the measured ones.", "threshold_shift_of_all_cells_V": {"mean": -0.837, "standard_error": 0.093, "cells": 128, "mean_from_the_stack_with_no_layer": -0.572}, "r2SCAN": {"vacuum_step_hafnia_less_silica_eV": -0.621, "slab_gap_eV": 4.196, "highest_filled_state_shares": {"O": 0.95, "Si": 0.0, "Hf": 0.01, "Ta": 0.03, "Cs": 0.0}, "lowest_empty_state_shares": {"O": 0.37, "Si": 0.0, "Hf": 0.23, "Ta": 0.39, "Cs": 0.0}, "threshold_shift_V": -0.718, "largest_force_left_eV_per_angstrom": 0.11, "dopants": {"Cs": {"effective_coordination_number": 5.73, "oxygen_bond_angstrom": 3.047, "share_of_its_oxygens_on_Si": 0.33, "share_of_its_oxygens_on_Hf": 0.5}, "Ta": {"effective_coordination_number": 4.96, "oxygen_bond_angstrom": 1.934, "share_of_its_oxygens_on_Si": 0.17, "share_of_its_oxygens_on_Hf": 0.5}}, "Si_O_Si_bridges": 46, "oxygens_on_one_Si": 4, "O_O_bonds": 0}, "structure_from_the_learned_potentials": {"cell_angstrom": [10.5, 10.5, 30.0], "elements": "O Si O O O O Si O O O Si O O O Si O O Si O Si O Si O O O Si O Si Si O Si Si O O O O Si O O O O O Si O O O O O Si Si Si Si O O O O O O O O Si O O Si Si Si O O Si O Si O Hf O O O Hf Hf Hf O O O Hf Hf O O O Hf Hf O O Hf O O O O Hf O O Hf Hf Hf O O O O O O Hf O Hf O O O O O Hf O Hf Hf O Hf O Hf O O O O O O Hf O Hf O O O O O Hf Hf O O O O O Ta O O O O O Cs O O O Ta O O O O Ta Ta Ta O O Cs Ta O", "tags": "101011110110010110111010100010111101110000100001001010100100000101101100222222211122122112121111122112221122211121212121212121212211221212111211111111111111111111111111", "positions_angstrom": [[7.147, 2.545, 13.823], [9.276, 6.598, 8.818], [2.129, 0.192, 10.966], [2.996, 5.014, 5.101], [6.984, 2.021, 11.09], [8.311, 8.458, 12.146], [10.334, 5.02, 12.68], [9.703, 0.002, 11.593], [1.563, 6.036, 6.832], [8.576, 6.397, 10.252], [0.685, 0.734, 11.638], [9.256, 2.443, 7.385], [2.486, 1.594, 8.825], [7.145, 0.233, 12.877], [8.118, 1.306, 7.274], [7.176, 10.023, 10.434], [4.489, 4.701, 12.281], [5.619, 5.34, 8.372], [4.867, 2.11, 12.512], [3.259, 0.547, 9.831], [9.424, 3.796, 13.306], [3.418, 9.474, 7.355], [2.7, 2.907, 13.452], [8.483, 7.932, 8.3], [3.012, 0.707, 15.126], [4.455, 5.193, 5.804], [5.246, 6.572, 5.442], [1.819, 4.564, 6.168], [6.466, 1.74, 12.604], [4.248, 5.209, 7.462], [1.998, 1.667, 14.268], [1.099, 3.431, 10.303], [7.449, 4.902, 14.872], [0.432, 4.648, 11.195], [0.328, 7.123, 8.764], [6.486, 6.717, 11.888], [8.139, 9.994, 11.751], [2.708, 3.328, 10.866], [0.644, 3.569, 8.673], [4.739, 2.2, 7.518], [10.146, 8.079, 6.39], [4.772, 8.794, 6.779], [8.129, 6.933, 11.716], [6.522, 4.073, 7.853], [7.016, 1.912, 6.24], [3.622, 9.763, 8.958], [6.17, 6.789, 7.9], [4.834, 0.988, 10.13], [5.922, 2.996, 6.762], [5.887, 7.631, 6.526], [6.478, 0.934, 9.99], [8.675, 8.676, 6.874], [1.081, 0.832, 13.2], [8.685, 10.321, 6.923], [0.373, 2.096, 10.841], [0.257, 4.085, 6.065], [2.465, 3.141, 6.69], [9.185, 6.178, 12.669], [2.119, 8.528, 7.208], [7.323, 1.287, 8.689], [10.026, 3.853, 7.519], [3.101, 0.407, 6.622], [5.366, 3.873, 5.502], [5.854, 5.236, 11.558], [0.922, 7.451, 7.271], [7.828, 4.003, 13.584], [7.1, 4.392, 12.16], [9.201, 5.213, 7.919], [3.686, 3.257, 12.231], [5.524, 5.197, 9.971], [3.167, 1.871, 7.37], [7.318, 8.254, 6.036], [9.624, 2.452, 23.369], [8.27, 9.456, 24.83], [3.019, 5.952, 24.84], [8.269, 5.951, 24.831], [9.637, 5.951, 23.363], [6.968, 4.199, 24.469], [9.637, 9.453, 23.361], [9.377, 6.079, 21.228], [3.911, 9.391, 21.049], [3.719, 7.196, 18.974], [1.722, 7.701, 24.47], [6.974, 7.702, 24.461], [2.617, 7.489, 15.849], [8.211, 0.716, 22.88], [5.82, 2.454, 24.898], [0.064, 2.388, 19.657], [7.912, 7.72, 20.748], [2.961, 4.194, 22.889], [10.229, 2.528, 17.692], [1.715, 0.704, 24.477], [7.03, 3.013, 17.062], [1.171, 0.503, 19.906], [6.818, 5.959, 20.944], [2.397, 2.026, 17.604], [5.372, 9.554, 19.388], [0.567, 2.452, 24.899], [5.49, 4.199, 23.085], [5.802, 2.515, 18.652], [2.91, 4.144, 20.598], [4.385, 5.952, 23.367], [0.241, 4.199, 23.087], [5.829, 5.957, 24.889], [5.008, 1.562, 16.968], [9.216, 0.798, 19.338], [2.973, 7.704, 22.885], [5.489, 0.706, 23.085], [4.373, 2.453, 23.376], [1.437, 8.245, 19.668], [2.891, 0.932, 20.81], [4.178, 5.908, 21.156], [5.83, 9.45, 24.891], [6.764, 9.495, 21.005], [5.5, 7.704, 23.073], [1.618, 5.85, 20.834], [6.968, 0.705, 24.468], [9.287, 2.431, 21.297], [4.384, 9.454, 23.369], [10.374, 9.579, 19.323], [3.011, 2.455, 24.858], [2.843, 7.492, 20.83], [8.212, 4.193, 22.881], [7.97, 4.244, 20.777], [0.578, 5.955, 24.894], [0.989, 6.756, 17.675], [3.018, 9.455, 24.841], [4.108, 2.494, 21.302], [0.241, 0.706, 23.086], [2.96, 0.716, 22.89], [5.457, 5.899, 19.321], [1.429, 4.19, 18.891], [1.716, 4.199, 24.476], [8.261, 2.454, 24.849], [8.625, 5.906, 17.464], [0.252, 7.703, 23.076], [10.45, 4.736, 16.13], [8.224, 7.704, 22.876], [7.848, 0.753, 20.754], [0.119, 5.901, 19.459], [9.362, 9.395, 21.167], [0.577, 9.449, 24.892], [1.003, 2.351, 15.302], [1.85, 9.775, 17.521], [5.68, 5.796, 17.179], [3.454, 0.601, 17.037], [1.646, 2.631, 20.959], [7.598, 8.291, 16.139], [1.028, 5.525, 13.649], [6.884, 4.462, 18.958], [4.043, 0.766, 19.186], [5.286, 8.082, 14.6], [9.276, 7.644, 19.169], [6.379, 7.767, 19.215], [9.51, 4.232, 19.533], [9.098, 7.759, 16.9], [4.304, 9.271, 17.507], [4.364, 4.033, 19.166], [2.448, 4.791, 16.212], [10.231, 7.379, 15.435], [1.167, 6.038, 15.517], [1.191, 3.406, 16.915], [2.516, 8.055, 17.624], [9.784, 9.43, 17.448], [6.825, 2.524, 20.561], [8.626, 0.884, 15.818], [7.216, 4.856, 16.826], [6.593, 0.564, 18.997]]}, "structure_after_r2SCAN": {"cell_angstrom": [10.5, 10.5, 30.0], "elements": "O Si O O O O Si O O O Si O O O Si O O Si O Si O Si O O O Si O Si Si O Si Si O O O O Si O O O O O Si O O O O O Si Si Si Si O O O O O O O O Si O O Si Si Si O O Si O Si O Hf O O O Hf Hf Hf O O O Hf Hf O O O Hf Hf O O Hf O O O O Hf O O Hf Hf Hf O O O O O O Hf O Hf O O O O O Hf O Hf Hf O Hf O Hf O O O O O O Hf O Hf O O O O O Hf Hf O O O O O Ta O O O O O Cs O O O Ta O O O O Ta Ta Ta O O Cs Ta O", "tags": "101011110110010110111010100010111101110000100001001010100100000101101100222222211122122112121111122112221122211121212121212121212211221212111211111111111111111111111111", "positions_angstrom": [[7.075, 2.586, 13.806], [9.276, 6.598, 8.818], [2.091, 0.19, 10.945], [2.996, 5.014, 5.101], [6.946, 2.055, 11.064], [8.274, 8.482, 12.117], [10.255, 5.04, 12.658], [9.658, 0.013, 11.52], [1.563, 6.036, 6.832], [8.541, 6.404, 10.231], [0.636, 0.744, 11.597], [9.256, 2.443, 7.385], [2.486, 1.594, 8.825], [7.11, 0.276, 12.84], [8.118, 1.306, 7.274], [7.123, 10.032, 10.418], [4.428, 4.754, 12.267], [5.619, 5.34, 8.372], [4.818, 2.159, 12.477], [3.24, 0.544, 9.832], [9.348, 3.822, 13.284], [3.418, 9.474, 7.355], [2.617, 2.958, 13.392], [8.483, 7.932, 8.3], [2.904, 0.779, 15.043], [4.455, 5.193, 5.804], [5.246, 6.572, 5.442], [1.819, 4.564, 6.168], [6.417, 1.78, 12.579], [4.248, 5.209, 7.462], [1.884, 1.74, 14.209], [1.068, 3.461, 10.304], [7.356, 4.956, 14.85], [0.366, 4.664, 11.178], [0.328, 7.123, 8.764], [6.428, 6.756, 11.842], [8.097, 10.016, 11.726], [2.677, 3.38, 10.829], [0.644, 3.569, 8.673], [4.739, 2.2, 7.518], [10.146, 8.079, 6.39], [4.772, 8.794, 6.779], [8.071, 6.96, 11.686], [6.522, 4.073, 7.853], [7.016, 1.912, 6.24], [3.622, 9.763, 8.958], [6.17, 6.789, 7.9], [4.809, 0.999, 10.122], [5.922, 2.996, 6.762], [5.887, 7.631, 6.526], [6.448, 0.952, 9.979], [8.675, 8.676, 6.874], [1.002, 0.865, 13.155], [8.685, 10.321, 6.923], [0.352, 2.112, 10.807], [0.257, 4.085, 6.065], [2.465, 3.141, 6.69], [9.105, 6.194, 12.643], [2.119, 8.528, 7.208], [7.323, 1.287, 8.689], [10.026, 3.853, 7.519], [3.101, 0.407, 6.622], [5.366, 3.873, 5.502], [5.802, 5.269, 11.547], [0.922, 7.451, 7.271], [7.756, 4.045, 13.58], [7.035, 4.421, 12.149], [9.201, 5.213, 7.919], [3.637, 3.304, 12.206], [5.484, 5.192, 9.96], [3.167, 1.871, 7.37], [7.318, 8.254, 6.036], [9.293, 2.537, 23.29], [7.938, 9.541, 24.751], [2.687, 6.037, 24.761], [7.937, 6.036, 24.752], [9.306, 6.036, 23.284], [6.636, 4.284, 24.39], [9.305, 9.538, 23.282], [9.061, 6.132, 21.127], [3.622, 9.485, 20.982], [3.456, 7.28, 18.901], [1.391, 7.787, 24.391], [6.642, 7.788, 24.382], [2.362, 7.585, 15.806], [7.879, 0.801, 22.8], [5.488, 2.539, 24.819], [-0.219, 2.444, 19.58], [7.611, 7.787, 20.679], [2.629, 4.279, 22.81], [10.09, 2.524, 17.602], [1.383, 0.789, 24.398], [6.833, 3.094, 17.032], [0.912, 0.593, 19.79], [6.506, 6.033, 20.88], [2.324, 2.183, 17.489], [5.107, 9.631, 19.354], [0.235, 2.537, 24.82], [5.158, 4.285, 23.006], [5.539, 2.581, 18.587], [2.612, 4.239, 20.509], [4.053, 6.037, 23.288], [-0.09, 4.285, 23.008], [5.498, 6.042, 24.81], [4.908, 1.551, 16.884], [8.93, 0.867, 19.251], [2.642, 7.789, 22.806], [5.157, 0.791, 23.006], [4.041, 2.538, 23.297], [1.245, 8.436, 19.521], [2.618, 1.019, 20.726], [3.866, 5.997, 21.078], [5.499, 9.536, 24.812], [6.472, 9.566, 20.958], [5.168, 7.789, 22.994], [1.3, 5.972, 20.702], [6.636, 0.79, 24.389], [8.978, 2.498, 21.219], [4.053, 9.539, 23.29], [10.085, 9.668, 19.278], [2.679, 2.54, 24.779], [2.546, 7.576, 20.745], [7.88, 4.278, 22.802], [7.683, 4.318, 20.704], [0.246, 6.041, 24.815], [0.713, 6.862, 17.607], [2.687, 9.54, 24.762], [3.8, 2.587, 21.218], [-0.091, 0.792, 23.007], [2.628, 0.801, 22.811], [5.179, 5.982, 19.244], [1.174, 4.281, 18.806], [1.384, 4.284, 24.397], [7.93, 2.539, 24.77], [8.486, 5.945, 17.476], [-0.08, 7.788, 22.997], [10.268, 4.787, 16.065], [7.893, 7.789, 22.797], [7.563, 0.829, 20.683], [-0.208, 5.939, 19.34], [9.066, 9.483, 21.101], [0.245, 9.534, 24.813], [0.878, 2.442, 15.216], [1.669, 9.932, 17.342], [5.498, 5.873, 17.091], [3.295, 0.683, 16.953], [1.357, 2.714, 20.866], [7.388, 8.292, 16.13], [0.938, 5.581, 13.613], [6.63, 4.558, 18.895], [3.809, 0.864, 19.113], [5.065, 7.949, 14.606], [9.025, 7.742, 19.117], [6.119, 7.845, 19.151], [9.222, 4.26, 19.443], [8.922, 7.795, 16.844], [4.079, 9.339, 17.473], [4.106, 4.12, 19.101], [2.266, 4.89, 16.181], [9.996, 7.414, 15.335], [0.972, 6.12, 15.478], [1.031, 3.483, 16.852], [2.253, 8.197, 17.575], [9.62, 9.464, 17.372], [6.528, 2.601, 20.48], [8.396, 0.921, 15.838], [7.043, 4.925, 16.805], [6.337, 0.626, 18.952]]}, "run_times": ["melt and quench of 2 cells with the learned potential PET-MAD, 64 runs (168 atoms): 2,110 to 6,771 s each on 4 vCPUs (AMD EPYC, Intel Xeon).", "r²SCAN relaxation, 128 runs (168 atoms): 144 to 1,174 s each on 16 vCPUs (AMD EPYC, Intel Xeon).", "HSE06 single point, 4 runs (168 atoms): 467 to 1,101 s each on 16 vCPUs (AMD EPYC)."]}